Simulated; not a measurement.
{"formula": "LaZrFe10", "space_group": "Pmmm", "property": "magnetocrystalline anisotropy and orbital moments", "method": {"name": "r²SCAN with spin–orbit coupling, in the projected form, by second variation, summed by tetrahedra, without the spins' canting", "program": "dft", "known_error": "On 20 ferromagnetic metals in our tests, given their measured structures and orders, it had the measured easy direction for 16 and the anisotropy constant within a factor of two for 10, but another order can reverse its sign. r²SCAN has no unique form for spins that can tilt. On 60 random magnets with small cells, in the DFT code but with smearing, older PAW data and coarser k-meshes, the spin–orbit part in its multicollinear form, which we trust less, differed from the projected form's by a median of 21%, and had the other sign for 6."}, "notes": ["The anisotropy field is 2K/M, the magnetic hardness is √(K/μ₀M²), and the bound on the energy product is for a coercivity as large as that field.", "The anisotropy is for 0 K, and includes the dipolar energy. We haven't tested the orbital moments against measurements.", "An element's sites are numbered as they come in the structure.", "The remaining notes are on the crystal's structure and ground state.", "r²SCAN puts the magnetic metals Cr, Fe and Co too low in energy beside many of their compounds, so one that has been made can seem unstable, most of all where that element is among its competing phases.", "r²SCAN can give a metal moments that are too large, or that the real one lacks, and can choose the wrong order."], "values": {"anisotropy_constant_MJ_per_m3": 1.33, "anisotropy_energy_meV_per_magnetic_atom": 0.15, "easy_axis": "c", "hard_axis": "a", "direction_is_clear_of_the_k_point_error": true, "anisotropy_field_T": 2.1, "magnetic_hardness_parameter": 0.83, "bound_on_the_energy_product_kJ_per_m3": 478, "spin_magnetisation_T": 1.55, "orbital_moments_μB": {"spins along c": {"La": -0.016, "Zr": -0.021, "Fe1": 0.036, "Fe2": 0.045, "Fe3": 0.047, "Fe4": 0.037, "Fe5": 0.045}, "spins along b": {"La": -0.015, "Zr": -0.022, "Fe1": 0.045, "Fe2": 0.051, "Fe3": 0.045, "Fe4": 0.043, "Fe5": 0.039}}}, "structure": {"cell": {"a": 4.003, "b": 5.013, "c": 8.838}, "sites": [["La", "1a", 0, 0, 0], ["Zr", "1g", 0, 0.5, 0.5], ["Fe", "1d", 0.5, 0, 0.5], ["Fe", "1f", 0.5, 0.5, 0], ["Fe", "2q", 0, 0, 0.3408], ["Fe", "2r", 0, 0.5, 0.1764], ["Fe", "4v", 0.5, 0.2553, 0.2628]], "relaxed_in": "r²SCAN", "starting_structure": "a guess, made by putting other elements into a known structure and scaling its cell"}, "ground_state": {"method": "r²SCAN", "program": "dft", "energy_above_hull_meV_per_atom": 121, "magnetic_order": "ferrimagnetic"}, "notes_on_the_results": {"notes": ["Spin–orbit coupling is added to the collinear state by second variation. In r²SCAN the spin moments within atomic spheres are La −0.31, Zr −0.66, Fe1 2.62, Fe2 2.78, Fe3 2.67, Fe4 2.67, Fe5 2.71 μB. The magnetic atoms are taken to be those of Fe1, Fe2, Fe3, Fe4 and Fe5.", "The easiest direction is c. Spins along b cost 0.147 meV per magnetic atom more, and along a, the hardest, 0.246. The barrier between the first two is K = 1.33 MJ/m³, to within about 0.04 from the k-points and how they are summed.", "In meV per magnetic atom, the energy along b less that along c is made of +0.140 from spin–orbit coupling in second variation with smearing, +0.008 from removing the smearing and −0.001 from the dipolar fields between the atoms (without a sample's shape). Half the change in each element's spin–orbit energy is La +0.119, Zr +0.001, Fe +0.018. That splits what two elements cause together equally between them, and would add up to the first part if second order were exact.", "Orbital moments are means over a site's atoms, projected on orthogonalised (Löwdin) atomic orbitals, in second variation, and positive where parallel to the atom's spin.", "The dipolar part is summed over the spin density of the run without spin–orbit coupling. It leaves out each atom's field on itself, taking an atom to be all the points that lie nearest to it.", "In its projected form, r²SCAN sees the spin density only along the direction that is being tested, so a tilt of the spins away from that direction has no exchange field. Symmetry lets the spins cant when they lie along some of these directions. The projected form leaves out the energy of that canting, which can exceed the whole anisotropy, and reverse its sign.", "The finest k-mesh has 2,048 points. The directions' energies are summed on it by tetrahedra, which have no smearing but converge more slowly with the k-mesh. The density, the spin and orbital moments and the elements' shares have a Gaussian smearing of 0.1 eV. The PAW data and the cutoff, of 561 eV, are the defaults of the DFT code."]}, "run_times": {"this_property": ["r²SCAN single point (12 atoms, 256 k-points, spin-polarised): 37 s on 8 vCPUs (Intel Xeon).", "NumPy and SciPy, dipolar sum over the spin density: 6 s on 8 vCPUs (Intel Xeon).", "r²SCAN single point with force-theorem magnetic anisotropy, continued from the converged state (12 atoms, 256 k-points, 2,048-point k-mesh for the non-self-consistent bands, spin-polarised): 5.2 min on 8 vCPUs (Intel Xeon).", "Together these used 47 vCPU-minutes."]}}